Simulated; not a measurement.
{"formula": "SrLaCuGaO5", "space_group": "Cm", "property": "relaxed structure and formation energy", "method": {"name": "r²SCAN", "program": "dft", "known_error": "On oxides and halides in our tests, it missed measured formation enthalpies by 0.07 eV per atom and volumes by 1% on average. Its competing phases and elements may have used any of our builds. Put on one zero, their energies agreed within 0.13 meV per atom in nine of ten, but about one magnetic run in fifty ended in another state."}, "notes": ["A learned potential took the relaxation's first steps, and DFT finished it. No distortion of lower symmetry was looked for, except any that an order of spins or orbitals brings, so the crystal may be unstable against one.", "The hull is built from a list of measured and predicted phases of these elements, in the same method. Most of those were relaxed by a learned potential and then loosely by DFT, which in a few left the potential's cell as it was.", "In our tests the cohesive energies of 22 transition metals missed by 0.4 eV per atom on average, and a compound carries its elements' errors in proportion.", "A label such as Ga1 counts that element's sites, in the structure's order.", "The relaxed crystal is itself among the listed phases, one from the Materials Project.", "r²SCAN can choose the wrong magnetic order, or give one to a crystal that really has none."], "caution": "Some of these results are doubtful; see the notes after them.", "values": {"formation_energy_eV_per_atom": -2.504, "energy_above_hull_meV_per_atom": 10, "cohesive_energy_eV_per_atom": 5.47, "band_gap_eV": 0.7, "gap_is_direct": false, "least_direct_gap_eV": 1.17, "density_g_per_cm3": 5.99, "volume_Å3_per_atom": 13.55, "magnetic_order": "antiferromagnetic", "kind_of_order_is_decided_in_this_method": true, "net_moment_μB_per_formula_unit": 0.0, "dimensions_of_bonding": 3, "is_polar": true, "nearest_neighbours_Å": {"Ga–O": 1.82, "Cu–O": 1.92, "La–O": 2.41, "Sr–O": 2.5}, "neighbours": {"Sr": "9 O at 2.50 to 3.17 Å [1 more O at 3.79 Å]", "La": "8 O (7 at 2.41 to 2.63 and 1 at 2.97 Å) [1 more O at 3.37 Å]", "Cu": "6 O (4 at 1.92 to 1.93 and 2 at 2.50 to 2.54 Å)", "Ga1 and Ga2": "4 O at 1.82 to 1.93 Å [GaO₄ tetrahedron, angles 104 to 131°]", "O1": "2 Ga at 1.88 Å (124° apart) and 2 Sr at 2.50 Å", "O2": "2 Ga at 1.91 and 1.93 Å (123° apart) and 2 La at 2.63 Å", "O3": "1 Ga at 1.82 Å, 1 Cu at 2.50 Å, 2 Sr at 2.53 and 3.17 Å and 2 La at 2.59 and 2.97 Å", "O4 and O5": "2 Cu at 1.92 to 1.93 Å (174 to 175° apart), 2 La at 2.55 to 2.59 Å and 2 Sr at 2.64 to 2.66 Å", "O6": "1 Ga at 1.82 Å, 1 La at 2.41 Å, 1 Cu at 2.54 Å and 2 Sr at 2.63 and 2.91 Å"}, "shortest_distances_of_other_pairs_Å": {"La–Cu": 3.15, "Sr–Cu": 3.22, "Ga–Ga": 3.32, "Sr–Ga": 3.37, "La–Ga": 3.52, "Sr–La": 3.53, "Cu–Cu": 3.84}, "lowest_mixture_of_other_formulas": [{"formula": "Sr2LaCu2GaO7", "space_group": "Ima2", "share_of_atoms": 0.642, "formation_energy_eV_per_atom": -2.338, "structure_is_from": "the Materials Project"}, {"formula": "La4Ga2O9", "space_group": "P2_1/c", "share_of_atoms": 0.185, "formation_energy_eV_per_atom": -3.22, "structure_is_from": "the Materials Project"}, {"formula": "SrLaGa3O7", "space_group": "Cmm2", "share_of_atoms": 0.148, "formation_energy_eV_per_atom": -2.684, "structure_is_by_analogy": true}, {"formula": "CuO", "space_group": "C2/c", "share_of_atoms": 0.025, "formation_energy_eV_per_atom": -0.771, "structure_is_from": "the Materials Project"}], "energy_above_that_mixture_meV_per_atom": 10}, "structure": {"cell": {"a": 7.674, "b": 16.535, "c": 5.326, "beta": 133.81}, "sites": [["Sr", "4b", 0, 0.1399, 0], ["La", "4b", 0.0341, 0.3531, 0.036], ["Cu", "4b", 0.0179, 0.2499, 0.5172], ["Ga", "2a", 0.0746, 0, 0.6159], ["Ga", "2a", 0.4412, 0, 0.475], ["O", "2a", 0.1321, 0, 0.0212], ["O", "2a", 0.3887, 0, 0.7805], ["O", "4b", 0.0595, 0.3998, 0.5238], ["O", "4b", 0.2655, 0.2452, 0.016], ["O", "4b", 0.2694, 0.2438, 0.5201], ["O", "4b", 0.444, 0.4015, 0.4168]], "relaxed_in": "r²SCAN", "before_relaxation": {"source": "a calculated one from the Alexandria database", "space_group": "Cm", "cell": {"a": 7.763, "b": 16.607, "c": 5.376, "beta": 133.59}, "sites": [["Sr", "4b", 0, 0.1394, 0], ["La", "4b", 0.0407, 0.3529, 0.0452], ["Cu", "4b", 0.0207, 0.2499, 0.5203], ["Ga", "2a", 0.0758, 0, 0.61], ["Ga", "2a", 0.4441, 0, 0.4693], ["O", "2a", 0.1346, 0, 0.0171], ["O", "2a", 0.3893, 0, 0.7732], ["O", "4b", 0.0666, 0.4004, 0.5159], ["O", "4b", 0.2676, 0.2448, 0.0188], ["O", "4b", 0.2729, 0.2427, 0.5242], ["O", "4b", 0.4372, 0.4024, 0.4019]]}}, "notes_on_the_results": {"notes": ["Through its 9 O, Sr shares faces with 3 La and 4 Cu, edges with 2 La and 2 Ga, and corners with 9 Sr and 2 Ga. Through its 8 O, La shares faces with 3 Sr and 3 Cu, edges with 2 Sr, 1 Cu and 1 Ga, and corners with 7 La and 3 Ga. Through its 6 O, Cu shares faces with 4 Sr and 3 La, an edge with 1 La, and corners with 4 Cu (Cu–O–Cu 174 to 175°) and 2 Ga. Through its 4 O, Ga1 shares edges with 2 Sr, and corners with 2 Sr, 4 La, 2 Cu and 2 Ga (Ga–O–Ga 123 to 124°). Through its 4 O, Ga2 shares edges with 2 Sr and 2 La, and corners with 2 Sr, 2 La, 2 Cu and 2 Ga (Ga–O–Ga 123 to 124°).", "The formation energy is relative to fcc Sr (ferromagnetic in r²SCAN, unlike the real metal; the moments lower that metal by about 8 meV per Sr atom), double hcp La, fcc Cu, α-Ga and O₂ molecules.", "Another structure of this formula, one from the Materials Project in space group Cc, lies 5 meV per atom below the crystal, which counts as a tie, and has nearly the same volume.", "The band gap is indirect, from the zone-boundary point k = (0.5, 0.5, 0) to a point near k = (0, 0.5, 0.5). The least direct gap lies at the zone-boundary point k = (0, 0, 0.5). Here k is in the reciprocal axes of the conventional cell.", "Without a U, the gap in r²SCAN of a compound with moments on an open d shell can be several times too narrow."]}, "run_times": {"relaxation_and_ground_state": ["The learned potential PET-MAD, first guess at the structure, which DFT may not use (18 atoms): 16 s on 4 vCPUs (AMD EPYC).", "r²SCAN single point, 6 runs (18 atoms): from 26 s (120 k-points, light settings) to 36 s (36 k-points, spin-polarised) on 4 vCPUs (AMD EPYC), summing to 3.1 min.", "r²SCAN single point, 17 runs: from 11 s (18 atoms, 144 k-points, light settings) to 87 s (18 atoms, 400 k-points, spin-polarised) on 16 vCPUs (AMD EPYC), summing to 13 min.", "r²SCAN relaxation, 6 runs (18 atoms, spin-polarised): from 44 s (147 k-points, 5 steps) to 87 s (147 k-points, 7 steps) on 16 vCPUs (AMD EPYC), summing to 6.2 min.", "r²SCAN single point with band energies, 2 runs (18 atoms, 147 k-points, spin-polarised): 51 s (bands at 76 k-points) and 96 s (bands at 277 k-points) on 16 vCPUs (AMD EPYC).", "Together these used 6.0 vCPU-hours."]}}